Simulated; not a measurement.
{"formula": "KYGeSe4", "space_group": "P2_1", "property": "relaxed structure and formation energy", "method": {"name": "r²SCAN+rVV10", "program": "dft"}, "notes": ["A learned potential took the relaxation's first steps, and DFT finished it. No distortion of lower symmetry was looked for, except any that an order of spins or orbitals brings, so the crystal may be unstable against one.", "The hull is built from a list of measured and predicted phases of these elements, in the same method. Most of those were relaxed by a learned potential and then loosely by DFT, which in a few left the potential's cell as it was.", "In our tests the cohesive energies of 22 transition metals missed by 0.4 eV per atom on average, and a compound carries its elements' errors in proportion.", "A label such as Se1 counts that element's sites, in the structure's order.", "The formation energy is relative to bcc K, hcp Y (ferromagnetic in r²SCAN+rVV10, unlike the real metal; the moments lower that metal by about 40 meV per Y atom), diamond Ge and trigonal Se.", "Our list of phases has no other structure of this formula, so none was compared.", "The gap in r²SCAN+rVV10 is typically 20 to 30% too narrow, by our tests."], "values": {"formation_energy_eV_per_atom": -1.313, "energy_above_hull_meV_per_atom": 0, "cohesive_energy_eV_per_atom": 4.19, "band_gap_eV": 2.05, "gap_is_direct": false, "least_direct_gap_eV": 2.06, "density_g_per_cm3": 4.37, "volume_Å3_per_atom": 28.05, "magnetic_order": "none", "dimensions_of_bonding": 3, "is_polar": true, "nearest_neighbours_Å": {"Ge–Se": 2.32, "Y–Se": 2.91, "K–Se": 3.28}, "neighbours": {"K": "8 Se at 3.28 to 3.90 Å and 1 Ge at 3.84 Å [1 more Se at 4.32 Å]", "Y": "7 Se at 2.91 to 3.06 Å", "Ge": "4 Se (1 at 2.32, 2 at 2.35 and 1 at 2.36 Å) [GeSe₄ tetrahedron, angles 100 to 117°]", "Se1": "1 Ge at 2.35 Å, 2 Y at 2.91 and 3.06 Å and 1 K at 3.28 Å", "Se2": "1 Ge at 2.32 Å, 1 Y at 2.91 Å and 3 K (1 at 3.32, 1 at 3.48 and 1 at 3.90 Å)", "Se3 and Se4": "1 Ge at 2.35 to 2.36 Å, 2 Y at 2.94 to 3.00 Å and 2 K at 3.41 to 3.49 Å"}, "shortest_distances_of_other_pairs_Å": {"Y–Ge": 3.51}, "lowest_mixture_of_other_formulas": [{"formula": "KYSe2", "space_group": "R-3m", "share_of_atoms": 0.571, "formation_energy_eV_per_atom": -2.06, "structure_is_by_analogy": true}, {"formula": "GeSe2", "space_group": "I-42d", "share_of_atoms": 0.429, "formation_energy_eV_per_atom": -0.301, "structure_is_from": "the Materials Project"}], "energy_above_that_mixture_meV_per_atom": -7}, "structure": {"cell": {"a": 6.722, "b": 6.97, "c": 8.812, "beta": 107.97}, "sites": [["K", "2a", 0.2528, 0, 0.4404], ["Y", "2a", 0.2679, 0.9933, 0.947], ["Ge", "2a", 0.2799, 0.5285, 0.177], ["Se", "2a", 0.0623, 0.5968, 0.9179], ["Se", "2a", 0.077, 0.5323, 0.3475], ["Se", "2a", 0.4631, 0.2707, 0.7745], ["Se", "2a", 0.492, 0.2534, 0.2092]], "relaxed_in": "r²SCAN+rVV10", "before_relaxation": {"source": "a calculated one from the Open Quantum Materials Database", "space_group": "P2_1", "cell": {"a": 6.819, "b": 7.019, "c": 9.064, "beta": 107.49}, "sites": [["K", "2a", 0.2407, 0, 0.4367], ["Y", "2a", 0.2702, 0.9853, 0.949], ["Ge", "2a", 0.2768, 0.5205, 0.1741], ["Se", "2a", 0.0617, 0.5951, 0.921], ["Se", "2a", 0.0676, 0.5244, 0.3385], ["Se", "2a", 0.465, 0.2627, 0.7778], ["Se", "2a", 0.4901, 0.2441, 0.2052]]}}, "notes_on_the_results": {"notes": ["Through its 7 Se, Y shares edges with 2 Y and 3 Ge, and corners with 2 Y and 1 Ge. Through its 4 Se, Ge shares edges with 3 Y, and a corner with 1 Y. That count leaves out K.", "The relaxed crystal is itself among the listed phases, one built by analogy with a form of KSmGeSe₄.", "No moments survive from a start with parallel spins.", "The band gap is indirect, from Γ to a point near k = (0.02, 0, −0.32). At their nearest, the two edges' k-points lie 0.23 Å⁻¹ apart. The least direct gap lies at a point near k = (0.03, 0, −0.11). Here k is in the reciprocal axes of the conventional cell."], "on_the_method": {"known_error": "On compounds with a large volume per atom in our tests, it missed measured formation enthalpies by 0.06 eV per atom and volumes by 1.7% on average. Its competing phases and elements may have used any of our builds. Put on one zero, their energies agreed within 0.13 meV per atom in nine of ten, but about one magnetic run in fifty ended in another state."}}, "run_times": {"relaxation_and_ground_state": ["The learned potential PET-MAD, first guess at the structure, which DFT may not use (14 atoms): 7 s on 4 vCPUs (AMD EPYC).", "r²SCAN+rVV10 single point (14 atoms, 24 k-points, spin-polarised): 41 s on 4 vCPUs (Intel Xeon).", "r²SCAN+rVV10 single point (14 atoms, 96 k-points): 6 s on 16 vCPUs (AMD EPYC).", "r²SCAN+rVV10 relaxation (14 atoms, 24 k-points, 7 steps): 8 s on 16 vCPUs (AMD EPYC).", "r²SCAN+rVV10 single point with band energies, 2 runs (14 atoms, 24 k-points): 6 s (bands at 36 k-points) and 26 s (bands at 85 k-points) on 16 vCPUs (AMD EPYC).", "r²SCAN+rVV10 single point with band energies (14 atoms, 24 k-points, bands at 10 k-points): 31 s on 4 vCPUs (Intel Xeon).", "Together these used 18 vCPU-minutes."]}}